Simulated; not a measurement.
{"series": "Defects between the atoms in GaP, at a charge of +1, as scatterers of heat", "what_changes": "the guest", "about": "These values are gathered from the members' own records, and the series may have further members that aren't given here. A pair of members is compared in the methods that have both. The methods disagree on it if two put it in opposite orders, each by more than any stated margin, and it's otherwise too close to tell if one is within that margin. Signs are counted likewise. A percentage is null where the mean size is within the margin. Agreement between methods doesn't show that they're right.", "quantities": [{"quantity": "the thermal resistivity that 1e20 defects per cm³ add at 300 K, in m K/kW", "methods_and_checks": ["Each value is from VASP's force constants in that method, our T-matrix for one defect, and phono3py's Boltzmann equation, with our own sum over the three lowest branches. HSE06 and PBEsol take part of their force constants from r²SCAN, so the three aren't independent. Scattering by free carriers is left out, and for dopants that give them the measured added resistivity is typically four times r²SCAN's. For other impurities r²SCAN's is typically off by a factor of 1.6, either way. Both missed our pass mark of 1.5. Defects nearly always lower the conductivity, so the tally of signs says little here."], "members": [{"member": "H", "note": "It's rough in every method, for a reason that its own record gives.", "r²SCAN": 18.4, "HSE06": 19.0, "PBEsol": 22.3}, {"member": "B", "r²SCAN": 25.0, "HSE06": 24.2, "PBEsol": 26.7}, {"member": "C", "r²SCAN": 18.2, "HSE06": 17.3, "PBEsol": 19.8}, {"member": "Al", "r²SCAN": 21.1, "HSE06": 19.2, "PBEsol": 18.8}, {"member": "Cu", "r²SCAN": 18.4, "HSE06": 16.9, "PBEsol": 18.0}], "agreement": {"all methods": {"on_each_member's_sign": {"agree": 5, "disagree": 0}, "on_each_pair's_order": {"agree": 6, "disagree": 3, "too_close_to_tell": 1}}, "HSE06 against r²SCAN": {"on_each_member's_sign": {"agree": 5, "disagree": 0}, "on_each_pair's_order": {"agree": 8, "disagree": 1, "too_close_to_tell": 1}, "mean_difference": -0.9, "mean_absolute_difference_as_percent_of_the_mean_size": 5.6, "mean_absolute_difference_in_changes_between_members_as_percent_of_their_mean_size": 35.0}, "PBEsol against r²SCAN": {"on_each_member's_sign": {"agree": 5, "disagree": 0}, "on_each_pair's_order": {"agree": 6, "disagree": 3, "too_close_to_tell": 1}, "mean_difference": 0.9, "mean_absolute_difference_as_percent_of_the_mean_size": 9.8, "mean_absolute_difference_in_changes_between_members_as_percent_of_their_mean_size": 89.0}}}, {"quantity": "the fall in the conductivity, as a mean over directions, at 300 K with 1e20 defects per cm³, in per cent", "methods_and_checks": ["Each value is from VASP's force constants in that method, our T-matrix for one defect, and phono3py's Boltzmann equation, with our own sum over the three lowest branches. HSE06 and PBEsol take part of their force constants from r²SCAN, so the three aren't independent. Scattering by free carriers is left out, and for dopants that give them the measured added resistivity is typically four times r²SCAN's. For other impurities r²SCAN's is typically off by a factor of 1.6, either way. Both missed our pass mark of 1.5. Defects nearly always lower the conductivity, so the tally of signs says little here."], "members": [{"member": "H", "note": "It's rough in every method, for a reason that its own record gives.", "r²SCAN": 65.4, "HSE06": 68.2, "PBEsol": 68.7}, {"member": "B", "r²SCAN": 71.9, "HSE06": 73.2, "PBEsol": 72.4}, {"member": "C", "r²SCAN": 65.2, "HSE06": 66.1, "PBEsol": 66.0}, {"member": "Al", "r²SCAN": 68.4, "HSE06": 68.4, "PBEsol": 64.8}, {"member": "Cu", "r²SCAN": 65.4, "HSE06": 65.6, "PBEsol": 63.9}], "agreement": {"margin": 1.0, "all methods": {"on_each_member's_sign": {"agree": 5, "disagree": 0}, "on_each_pair's_order": {"agree": 4, "disagree": 2, "too_close_to_tell": 4}}, "HSE06 against r²SCAN": {"on_each_member's_sign": {"agree": 5, "disagree": 0}, "on_each_pair's_order": {"agree": 6, "disagree": 0, "too_close_to_tell": 4}, "mean_difference": 1.04, "mean_absolute_difference_as_percent_of_the_mean_size": 1.5, "mean_absolute_difference_in_changes_between_members_as_percent_of_their_mean_size": 40.9}, "PBEsol against r²SCAN": {"on_each_member's_sign": {"agree": 5, "disagree": 0}, "on_each_pair's_order": {"agree": 4, "disagree": 2, "too_close_to_tell": 4}, "mean_difference": -0.1, "mean_absolute_difference_as_percent_of_the_mean_size": 2.9, "mean_absolute_difference_in_changes_between_members_as_percent_of_their_mean_size": 98.2}}}]}